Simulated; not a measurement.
{"formula": "NaAlP2S6", "space_group": "Fdd2", "property": "surface energy and band edges", "of": {"face": "(1 1 0)", "termination": "2 S (out of 6 S), with 4 S (out of 6 S) at 0.39 Å and P at 0.69 Å beneath it as cut"}, "method": {"name": "r²SCAN on a slab, with HSE06 for the band edges that are marked so", "program": "dft", "known_error": "In our tests on ten faces, ionisation energies were on average 0.4 eV off in HSE06 and 0.8 in r²SCAN, and up to 1.1 and 1.7 too low (MgO), and seven faces' affinities 0.3 and 0.4 eV off on average, and up to 0.9 and 1.2; the surface energy is untested."}, "notes": ["The band edges are the crystal's own, and leave out the face's states in the gap.", "The cut isn't flat, but goes round some atoms.", "The cut breaks 2.8 Al–S (2.46 to 2.47 Å) and 2.8 Na–S (2.89 to 2.90 Å) bonds per nm², for the two new faces together.", "The slab is bare and stoichiometric. A learned potential (PET-OMat) chose its cut and starting positions, from which r²SCAN relaxed it, with its middle held. A reconstruction may have been missed.", "The remaining notes are on the crystal's structure and ground state.", "The gap in r²SCAN is typically 20 to 30% too narrow, by our tests."], "structure": {"cell": {"a": 8.198, "b": 11.026, "c": 20.862}, "sites": [["Na", "8a", 0, 0, 0], ["Al", "8a", 0, 0, 0.3361], ["P", "16b", 0.1102, 0.4409, 0.6758], ["S", "16b", 0.0038, 0.2786, 0.8487], ["S", "16b", 0.03, 0.2392, 0.5099], ["S", "16b", 0.034, 0.267, 0.668]], "relaxed_in": "r²SCAN", "starting_structure": "a calculated one from the Materials Project", "slab": {"atoms": 120, "thickness_A": 19.7, "surface_cell": {"a": 6.87, "b": 20.86, "gamma": 90.0}}}, "values": {"surface_energy_J_per_m2": 0.21, "ionisation_energy_eV": 6.85, "electron_affinity_eV": 3.79, "ionisation_energy_hse06_eV": 7.28, "electron_affinity_hse06_eV": 3.57, "gap_at_face_eV": 2.18, "filled_surface_states_above_valence_top_eV": 0.88, "tensile_surface_stress_averaged_over_directions_N_per_m": 0.2, "outer_atoms_move_out_from_slab_middle_A": {"S": {"least": -0.4, "greatest": 0.04}}}, "ground_state": {"method": "r²SCAN", "program": "dft", "energy_above_hull_meV_per_atom": 0, "magnetic_order": "none"}, "run_times": {"this_property": ["The learned potential PET-OMat, first guess at the structure, which DFT may not use (20 atoms): 15 s on 4 vCPUs (AMD EPYC).", "The learned potential PET-OMat, screening and relaxations of candidate slabs, 4 runs (at most 128 atoms): from 2.0 min (1 face) to 9.2 min (14 faces) on 16 vCPUs, summing to 17 min.", "r²SCAN relaxation in a fixed cell (80 atoms, 3 k-points, cell with vacuum, 7 steps): 58 s on 16 vCPUs (AMD EPYC).", "r²SCAN single point, 3 runs: from 10 s (20 atoms, 24 k-points) to 68 s (80 atoms, 3 k-points, cell with vacuum) on 4 vCPUs, summing to 94 s.", "r²SCAN relaxation in a fixed cell, 2 runs (cell with vacuum): 64 s (60 atoms, 4 k-points, 8 steps) and 2.7 min (120 atoms, 3 k-points, 9 steps) on 16 vCPUs (Intel Xeon).", "r²SCAN single point, 11 runs: from 21 s (80 atoms, 2 k-points, cell with vacuum) to 5.2 min (100 atoms, 35 k-points, cell with vacuum) on 16 vCPUs, summing to 20 min.", "r²SCAN single point, 2 runs (20 atoms): 18 s (24 k-points) and 26 s (30 k-points) on 4 vCPUs (Intel Xeon).", "r²SCAN single point with band energies (120 atoms, 3 k-points, bands at 10 k-points, cell with vacuum): 3.5 min on 16 vCPUs (Intel Xeon).", "r²SCAN single point with band energies, 2 runs (20 atoms, bands at 1 k-point): 15 s (15 k-points) and 19 s (3×3×3 k-mesh) on 4 vCPUs (Intel Xeon).", "HSE06 single point with band energies (20 atoms, 15 k-points, bands at 3 k-points): 26 s on 16 vCPUs (Intel Xeon).", "HSE06 single point (80 atoms, 2 k-points, cell with vacuum): 93 s on 16 vCPUs (Intel Xeon).", "Together these used 13 vCPU-hours.", "These runs were for 5 cuts of its faces together."]}}